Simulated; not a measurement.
{"formula": "Ca2Ru2Ga", "space_group": "Immm", "property": "optical response and colour of a metal", "method": {"name": "r²SCAN", "program": "dft", "known_error": "In our tests on 21 metals, its reflectance near 633 nm missed the measured one by 4 percentage points in the median, but by 19 to 28 in copper, TiN and AuAl₂, and in an earlier test by 38 in VN."}, "notes": ["The spectrum is that of independent particles, without local fields or spin–orbit coupling. The free electrons' damping isn't calculated, but taken as 0.1 eV. The transitions between bands are smeared by 0.1 eV, and their lifetimes, which would smooth peaks and dips, are left out.", "A reflectance is a flat surface's at normal incidence, and the colour is that of its mirror reflection in daylight. They and ε are means over polarisations. The film is free-standing and has that mean ε, and the sunlight is AM1.5G. The sphere is far smaller than the wavelength, and a value for a range is a mean over photon energy. The dip is the lowest clear local minimum from 390 to 750 nm, and its place is only rough.", "The lowest plasmon is taken as the first energy at which ε₁ rises through zero with an ε₂ under 2, or under 5 if that zero is sharp. The strongest peak of energy loss can lie far higher. Over 8 eV ε₁ often grazes zero, so the plasmon can be many eV wide, and another zero could have counted. Its energy hasn't been tested against measurement."], "structure": {"cell": {"a": 4.354, "b": 5.049, "c": 9.431}, "sites": [["Ca", "4i", 0, 0, 0.3031], ["Ru", "4g", 0, 0.2654, 0], ["Ga", "2b", 0, 0.5, 0.5]], "relaxed_in": "r²SCAN", "starting_structure": "a calculated one from the Alexandria database"}, "values": {"unscreened_plasma_energy_of_free_electrons_eV": 4.75, "least_unscreened_plasma_energy_over_polarisations_eV": 1.95, "polarisation_of_plasmon_and_onset": "along b", "lowest_plasmon_eV": 12.14, "interband_onset_eV": null, "reflectance_percent": {"450 nm": 50, "550 nm": 54, "633 nm": 52, "650 nm": 52}, "permittivity_at_633_nm": {"ε1": 0.31, "ε2": 19}, "dip_in_reflectance": {"wavelength_nm": 410, "reflectance_percent": 46}, "interband_ε2": {"0.5 eV": 21, "0.75 eV": 17, "1 eV": 19, "1.25 eV": 18, "1.5 eV": 19, "2 eV": 18, "3 eV": 11, "5 eV": 4.0}, "colour_CIELAB": {"L*": 78, "a*": -2, "b*": 4, "C*": 4}, "sunlight_absorbed_by_an_opaque_piece_percent": 45, "daylight_through_a_10_nm_film_percent": 28, "width_of_hyperbolic_range_eV": 0.27, "absorption_of_a_small_sphere_in_water_um2_per_um3": {"400 to 700 nm": 15, "700 to 1350 nm": 5.2}, "mean_interband_ε2_from_800_to_2500_nm": 18}, "ground_state": {"method": "r²SCAN", "program": "dft", "energy_above_hull_meV_per_atom": 22, "magnetic_order": "none"}, "notes_on_the_results": {"notes": ["The free electrons' plasma energy is 4.75 eV (5.2 along a, 6.1 along b and 2.0 along c). The plasmon is given for light polarised along b, where the crystal conducts best. With the transitions between bands, the lowest plasmon lies at 12.14 eV, where that polarisation's ε₁ rises through zero and ε₂, with the free electrons' part, is 1.2.", "Up to 8 eV, the mean ε₂ of the transitions between bands has a local peak of 16 at 3.2 eV. For light polarised along b, the ε₂ of the transitions between bands is already over 1 at 0.3 eV, the lowest energy that is looked at, so no onset is given. A clear window, in which it stays under 1 just above the plasmon, is looked for only where the plasmon lies under 5 eV.", "At 633 nm, by axis, ε is −2.8 + 19i along a, −7.0 + 27i along b and 11 + 10i along c. Depending on the polarisation, it reflects 56% along a, 64% along b and 38% along c, a contrast of 26 points.", "The absorption of a small sphere of it in water has no strong, clear peak between 0.5 and 5 eV, but rises to 112 μm² per μm³ by 5 eV. The sphere's plasmon needs ε₁ near −3.5 and a small ε₂.", "From 0.61 eV to 0.88 eV the crystal is hyperbolic: ε₁ is negative for one polarisation and positive for another, and in both larger in size than ε₂. The loss matters least at 0.70 eV, where ε is −47 + 39i along a, −53 + 29i along b and 8.9 + 4.8i along c. Its lower end is set by the positive ε₁, and just beyond it ε is 5.1 + 5.4i along c. Its upper end is set by the negative ε₁, and just beyond it ε is −26 + 26i along a."]}, "run_times": {"this_property": ["r²SCAN single point with independent-particle optics (5 atoms, 600 k-points, 85 bands, k·p interpolation between the k-points): 82 s on 4 vCPUs (AMD EPYC)."]}}